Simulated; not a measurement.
{"formula": "SrCaSn(PO4)2", "space_group": "P2_1/m", "property": "orbital make-up of the electronic states", "method": {"name": "r²SCAN, with Löwdin's projections of the states", "program": "our DFT code", "known_error": "In our tests on 61 crystals, our DFT code and VASP agreed within 0.05 eV on a centre and 1 point on a share nine times in ten, but another choice of orbitals often changes a share by 10 to 60% of itself, and typically moves a centre by 0.1 eV, or by 0.3 for an early metal's d and 0.7 for a metal's p."}, "notes": ["Our DFT code projects the states on free atoms' orbitals, made orthogonal by Löwdin's method, and our own script averages over energy, so counts and shares are approximate.", "A shell's centre is the mean energy of the middle 80% of its filled states, over all its element's atoms, and its marks are the means around their 10% and 90% points. Its count includes its share of the bonds, so a formally empty shell has one too.", "What a shell has below the lowest energy that is counted, as in the 2s bands of N, O and F, is left out, so its count can be short.", "Energies are from the valence-band top, and states are counted down to −12 eV, or −17 for Sn 5s. A shell may have gaps between its marks, so its centre is a mean and needn't be a level. Weight in a distant band can pull a mark far out, and the centre too.", "The shares of the highest filled and the lowest empty state are means over any states that are degenerate with them. Those within 0.3 eV can differ, since a flatter band nearby can outweigh that state.", "The rest of the states lies in shells that aren't named, such as most elements' outer s, or in no orbital, as between the atoms. Most metals' empty p shells aren't projected on, so their neighbours' counts and shares take in part of that weight.", "The empty d shells of Sr and Ca are projected on for the shares, and not for the counts.", "The d shells of Sr and Ca are wide enough to take in part of the neighbours' states, so their weight in the filled states can be too high.", "These states are calculated without spin–orbit coupling, which would split Sn 5p.", "The remaining notes are on the crystal's structure and ground state.", "The gap in r²SCAN is typically 20 to 30% too narrow, by our tests."], "values": {"filled_shells": {"Sn 5s": {"electrons_per_atom": 1.6, "centre_eV": -3.24, "lower_mark_eV": -7.7, "upper_mark_eV": 0.0}, "Sn 5p": {"electrons_per_atom": 1.2, "centre_eV": -2.3, "lower_mark_eV": -5.8, "upper_mark_eV": -0.1}, "P 3p": {"electrons_per_atom": 1.0, "centre_eV": -4.86, "lower_mark_eV": -5.7, "upper_mark_eV": -3.2}, "O 2p": {"electrons_per_atom": 5.1, "centre_eV": -2.61, "lower_mark_eV": -5.8, "upper_mark_eV": -0.5}}, "shares_within_0.3_eV_of_the_valence_band_top_percent": {"O 2p": 58, "Sn 5s": 23, "Sn 5p": 12, "Ca 3d": 2, "Sr 4d": 1, "the rest": 4}, "shares_within_0.3_eV_of_the_conduction_band_bottom_percent": {"Sn 5p": 65, "O 2p": 11, "Ca 3d": 8, "Sn 5s": 2, "Sr 4d": 1, "P 3p": 1, "the rest": 12}, "shares_of_the_highest_filled_state_percent": {"O 2p": 56, "Sn 5s": 24, "Sn 5p": 14, "Ca 3d": 2, "Sr 4d": 1, "the rest": 3}, "shares_of_the_lowest_empty_state_percent": {"Sn 5p": 70, "O 2p": 10, "Ca 3d": 7, "P 3p": 1, "the rest": 11}}, "structure": {"cell": {"a": 6.633, "b": 5.349, "c": 11.044, "beta": 106.62}, "sites": [["Sr", "2e", 0.2204, 0.25, 0.4533], ["Ca", "2e", 0.5891, 0.25, 0.8012], ["Sn", "2e", 0.857, 0.25, 0.1258], ["P", "2e", 0.0153, 0.25, 0.7379], ["P", "2e", 0.5936, 0.25, 0.3076], ["O", "2e", 0.2466, 0.25, 0.8149], ["O", "2e", 0.4737, 0.25, 0.1661], ["O", "2e", 0.8314, 0.25, 0.3124], ["O", "2e", 0.9683, 0.25, 0.5951], ["O", "4f", 0.0966, 0.5206, 0.2195], ["O", "4f", 0.4593, 0.5163, 0.6271]], "relaxed_in": "r²SCAN", "starting_structure": "a calculated one from the Materials Project"}, "ground_state": {"method": "r²SCAN", "program": "our DFT code", "energy_above_hull_meV_per_atom": 34, "magnetic_order": "none"}, "notes_on_the_results": {"notes": ["The remaining notes are on the crystal's structure and ground state.", "The crystal's relaxation began in space group P-1 with 26 atoms in the primitive cell, and ended within 0.03 Å of the higher symmetry of space group P2_1/m."]}, "run_times": {"this_property": ["Our DFT code, r²SCAN single point with density of states, 2 runs (26 atoms, 60 k-points, 594-point k-mesh for the density of states): 89 s to 1.8 min each on 16 vCPUs (AMD EPYC).", "Of these, the runs added for the analysis of the shells (methods run: r²SCAN) used 24 vCPU-minutes.", "Of these, the runs added for the analysis of the band edges (methods run: r²SCAN) used 28 vCPU-minutes.", "A calculation may also rest on runs that weren't added for it."]}}